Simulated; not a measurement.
{"formula": "Ca3P", "space_group": "Pnma", "property": "magnetic ground state among collinear orders", "method": {"name": "r²SCAN+rVV10", "program": "dft", "known_error": "On metals with no moment on V to Ni or in an f shell in our tests, it told rightly whether a magnet has a net moment or is an antiferromagnet in 4 of 7, gave moments to 7 of 18 that have no magnetic order, and made weak magnets' moments several times too large. Its competing phases and elements may have used any of our builds. Put on one zero, their energies agreed within 0.13 meV per atom in nine of ten, but about one magnetic run in fifty ended in another state."}, "notes": ["The moments are spins alone, and a site's is that within a sphere whose radius is about 0.4 of its atom's shortest bond.", "A label such as Ca1 counts that element's sites, in the structure's order.", "The polarisation is averaged over about 0.1 eV."], "caution": "Some of these results are doubtful; see the notes after them.", "structure": {"cell": {"a": 7.459, "b": 9.928, "c": 6.593}, "sites": [["Ca", "4c", 0.0461, 0.25, 0.1609], ["Ca", "8d", 0.1706, 0.0693, 0.6734], ["P", "4c", 0.3785, 0.25, 0.9338]], "relaxed_in": "r²SCAN+rVV10", "starting_structure": "a calculated one from the Alexandria database"}, "values": {"magnetic_order": "ferromagnetic", "kind_of_order_is_decided_in_this_method": false, "net_moment_μB_per_formula_unit": 1.0, "magnetisation_T": 0.095, "site_moments_μB": {"Ca1": 0.09, "Ca2": 0.08, "P": 0.06}, "spin_polarisation_at_fermi_level_percent": 94, "list_of_orders": [{"order": "parallel spins", "energy_meV_per_magnetic_atom": 0}, {"order": "no moments", "energy_meV_per_magnetic_atom": 38}]}, "ground_state": {"method": "r²SCAN+rVV10", "program": "dft", "energy_above_hull_meV_per_atom": 93}, "notes_on_the_results": {"notes": ["A rougher run with slight opposed spins ended close enough in energy to parallel spins that those may not be the lowest, so the kind of order isn't decided.", "By their coarse meshes of k-points, the list's energies can be several meV off.", "DFT often gives a metal weak moments that the real one lacks, so this one's may not be real.", "This is the lowest state found from nine collinear starts. The list's distances and energies, per Ca or P atom, are from rougher runs with fewer k-points, on the structure relaxed from parallel spins. With the two compared states relaxed and with the full k-points, the best other state lies 34 meV per Ca or P atom higher. One rougher run, whose opposed spins are slight within the atomic spheres, ended 8.7 meV per Ca or P atom above parallel spins, and isn't counted among the other states. So parallel spins may lead by less or not at all.", "It isn't a half-metal: the minority spin has a gap of 0.34 eV, but the Fermi level lies 0.09 eV above it."]}}